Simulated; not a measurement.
{"formula": "Sr7CaCo4Fe4O24", "space_group": "R3m", "property": "electric field gradients and quadrupole couplings", "method": {"name": "r²SCAN+U (U = 2.3 eV on Co and 2.5 eV on Fe)", "program": "dft", "known_error": "In our tests on 74 crystals, none a known magnet or with a U, 83 quadrupole couplings lay typically 10% from the measured ones, but small ones can be far off, and in four salts with nearly degenerate d orbitals Fe's Mössbauer splittings were mostly 1.6 to 3 times too large."}, "notes": ["The gradients are for atoms at rest. Vzz is the tensor's principal value of largest size. A coupling is the size of eQVzz/h, for the isotope's tabulated quadrupole moment Q (Stone, IAEA, INDC(NDS)-0833, 2021). A site's number counts its element's sites in the structure's order.", "The gradients are those of the magnetic state, whose order, uneven filling of the orbitals or slight distortion can give a site a gradient or an asymmetry that the structure's symmetry forbids. Where it makes a site's atoms differ, the largest is given. An NQR line leaves out the hyperfine field of that order, which would split it.", "The remaining notes are on the crystal's structure and ground state.", "r²SCAN+U can choose the wrong magnetic order, or give one to a crystal that really has none."], "caution": "Some of these results are doubtful; see the notes after them.", "structure": {"cell": {"a": 10.824, "c": 13.272}, "sites": [["Sr", "3a", 0, 0, 0], ["Sr", "9b", 0.1679, 0.8321, 0.3357], ["Sr", "9b", 0.1653, 0.8347, 0.8345], ["Ca", "3a", 0, 0, 0.5067], ["Co", "3a", 0, 0, 0.7512], ["Co", "9b", 0.1663, 0.8337, 0.5849], ["Fe", "3a", 0, 0, 0.2527], ["Fe", "9b", 0.1673, 0.8327, 0.0855], ["O", "9b", 0.0839, 0.9161, 0.1688], ["O", "9b", 0.0817, 0.9183, 0.6673], ["O", "9b", 0.2503, 0.7497, 0.5004], ["O", "9b", 0.2503, 0.7497, 0.003], ["O", "18c", 0.0002, 0.2469, 0.5017], ["O", "18c", 0.0833, 0.4162, 0.6687]], "relaxed_in": "r²SCAN+U (U = 2.3 eV on Co and 2.5 eV on Fe)", "starting_structure": "a calculated one from the Materials Project"}, "values": {"sites": {"Sr1": {"Vzz_1e21_V_per_m2": 0.11, "asymmetry": 0.0, "isotope": "87Sr", "quadrupole_coupling_size_MHz": 0.792, "highest_NQR_line_MHz": 0.132}, "Sr2": {"Vzz_1e21_V_per_m2": -0.38, "asymmetry": 0.14, "isotope": "87Sr", "quadrupole_coupling_size_MHz": 2.8, "highest_NQR_line_MHz": 0.466}, "Sr3": {"Vzz_1e21_V_per_m2": -0.67, "asymmetry": 0.25, "isotope": "87Sr", "quadrupole_coupling_size_MHz": 4.91, "highest_NQR_line_MHz": 0.814}, "Ca": {"Vzz_1e21_V_per_m2": 0.04, "asymmetry": 0.0, "isotope": "43Ca", "quadrupole_coupling_size_MHz": 0.042, "highest_NQR_line_MHz": 0.009}, "Co1": {"Vzz_1e21_V_per_m2": -17.6, "asymmetry": 0.0, "Vzz_axis": "along c", "isotope": "59Co", "quadrupole_coupling_size_MHz": 179, "highest_NQR_line_MHz": 38.3}, "Co2": {"Vzz_1e21_V_per_m2": 18.6, "asymmetry": 0.02, "Vzz_axis": "at 44° to its shortest bond (to O)", "isotope": "59Co", "quadrupole_coupling_size_MHz": 189, "highest_NQR_line_MHz": 40.6}, "Fe1": {"Vzz_1e21_V_per_m2": 0.01}, "Fe2": {"Vzz_1e21_V_per_m2": -0.34, "asymmetry": 0.25}, "O1": {"Vzz_1e21_V_per_m2": 12.7, "asymmetry": 0.01, "isotope": "17O", "quadrupole_coupling_size_MHz": 7.86, "highest_NQR_line_MHz": 2.36}, "O2": {"Vzz_1e21_V_per_m2": 14.1, "asymmetry": 0.09, "isotope": "17O", "quadrupole_coupling_size_MHz": 8.73, "highest_NQR_line_MHz": 2.61}, "O3": {"Vzz_1e21_V_per_m2": 13.9, "asymmetry": 0.04, "isotope": "17O", "quadrupole_coupling_size_MHz": 8.6, "highest_NQR_line_MHz": 2.58}, "O4": {"Vzz_1e21_V_per_m2": 12.8, "asymmetry": 0.04, "isotope": "17O", "quadrupole_coupling_size_MHz": 7.94, "highest_NQR_line_MHz": 2.38}, "O5": {"Vzz_1e21_V_per_m2": 13.2, "asymmetry": 0.08, "isotope": "17O", "quadrupole_coupling_size_MHz": 8.2, "highest_NQR_line_MHz": 2.46}, "O6": {"Vzz_1e21_V_per_m2": 13.1, "asymmetry": 0.07, "isotope": "17O", "quadrupole_coupling_size_MHz": 8.11, "highest_NQR_line_MHz": 2.43}}}, "ground_state": {"method": "r²SCAN+U", "program": "dft", "energy_above_hull_meV_per_atom": 55, "magnetic_order": "ferromagnetic", "kind_of_order_is_decided_in_this_method": false}, "notes_on_the_results": {"notes": ["By Löwdin's projections, Co1's d orbitals hold 6.92 electrons, and dxy + dx²−y² − (dxz + dyz)/2 − dz² is −0.52, with z along the axis of Vzz; Co2's d orbitals hold 6.90 electrons, and dxy + dx²−y² − (dxz + dyz)/2 − dz² is +0.60, with z along the axis of Vzz. These counts move charge from anions to cations, so they compare only between sites with like neighbours, and to about 0.03 electron. A positive imbalance makes Vzz more positive, but uneven p orbitals, which aren't counted, often outweigh it.", "At Sr1, Sr2, Sr3, Ca, Fe1, Fe2, O1, O2, O3, O4, O5 and O6, a coarser mesh of k-points may change the gradient by up to a quarter, or by 0.04 × 10²¹ V/m² where it is small.", "At Fe1 the asymmetry comes out as 0.00. Only Vzz is given as a value, and it shows only that the gradient is near zero, since in a metal so small a one may be mostly the k-mesh's noise.", "The remaining notes are on the crystal's structure and ground state.", "The search of magnetic orders also led to another form, with space group Cm and 11.21 Å³ per atom, which is 4 meV per atom lower.", "The magnetic order is undecided, since the lowest states are too close to rank with confidence.", "The Co and Fe ions lie on a symmetry axis and, by a rough count from the net moment, may have their d level partly filled, and no run started from a Jahn–Teller distortion that alternates from ion to ion. So r²SCAN+U could have missed a gap that needs such a distortion, or an order of the orbitals or charges.", "The electrons with a U may settle in several states, and this is the lowest that a search found in this cell.", "The crystal comes out as a metal with its U, which suits insulators: a U favours moments, and an order of charges or orbitals that would open a gap can be missed."]}, "run_times": {"this_property": ["r²SCAN+U single point with electric field gradients, 2 runs (40 atoms, spin-polarised): 95 s (128 k-points) and 2.8 min (256 k-points) on 16 vCPUs (AMD EPYC).", "r²SCAN+U single point (40 atoms, 256 k-points, spin-polarised): 3.2 min on 16 vCPUs (AMD EPYC).", "Together these used 2.0 vCPU-hours."]}}